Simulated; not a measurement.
{"formula": "KCu4AsS4", "space_group": "P2_1", "property": "relaxed structure and ground state", "method": {"name": "r²SCAN0", "program": "dft", "in_general": "The crystal is relaxed with density functional theory in a plane-wave PAW code, using r²SCAN0, a hybrid of r²SCAN with a quarter of exact exchange, with spin. DFT starts from a learned potential's guess (PET-MAD or PET-OMat) where that lies near the starting structure, and from the starting structure too where the guess goes far. A few collinear magnetic orders are tried wherever a moment survives, and the relaxation keeps the starting symmetry unless such an order lowers it. All this is at 0 K, for perfectly ordered crystals, without zero-point energy, spin–orbit coupling, a Hubbard U or long-range dispersion forces. Here r²SCAN relaxes each crystal first and searches its magnetic orders. r²SCAN0 then relaxes it again on a coarser k-mesh, and its energy is corrected to the usual mesh by the change that r²SCAN shows between the two. In HSE06, where we tested it, that leaves an error of about 2 meV per atom in an insulator, and up to 20 in a metal. Where both functionals give a crystal no moments and a gap of over 0.15 eV, and r²SCAN shows that the coarser mesh displaces its structure, that is corrected in the same way.", "caveats": ["Here k is in the reciprocal axes of the conventional cell. r²SCAN0 is meant for wide gaps. In our tests, those that it put under 5 eV were 0.8 eV too wide on average."]}, "values": {"volume_Å3_per_atom": 19.66, "density_g_per_cm3": 4.19, "formation_energy_eV_per_atom": -0.575, "band_gap_eV": 3.33, "least_direct_gap_eV": 3.33, "magnetic_order": "none"}, "structure": {"cell": {"a": 6.572, "b": 6.43, "c": 9.573, "beta": 103.67}, "sites": [["K", "2a", 0.1767, 0, 0.1353], ["Cu", "2a", 0.135, 0.4905, 0.3872], ["Cu", "2a", 0.2045, 0.1426, 0.5572], ["Cu", "2a", 0.4274, 0.1153, 0.8742], ["Cu", "2a", 0.4801, 0.8575, 0.5099], ["As", "2a", 0.2971, 0.6302, 0.7497], ["S", "2a", 0.0378, 0.4447, 0.6021], ["S", "2a", 0.1184, 0.8974, 0.8078], ["S", "2a", 0.3361, 0.4346, 0.9477], ["S", "2a", 0.4389, 0.6199, 0.3424]], "relaxed_in": "r²SCAN0", "starting_structure": "a measured one from the Crystallography Open Database", "before_relaxation": {"space_group": "P2_1", "cell": {"a": 6.616, "b": 6.387, "c": 9.557, "beta": 103.38}, "sites": [["K", "2a", 0.1787, 0, 0.1367], ["Cu", "2a", 0.1379, 0.4965, 0.3891], ["Cu", "2a", 0.2065, 0.1414, 0.5634], ["Cu", "2a", 0.426, 0.1211, 0.8755], ["Cu", "2a", 0.4773, 0.8515, 0.5144], ["As", "2a", 0.2947, 0.6365, 0.7478], ["S", "2a", 0.035, 0.4436, 0.6034], ["S", "2a", 0.1169, 0.9042, 0.8069], ["S", "2a", 0.3341, 0.4398, 0.9491], ["S", "2a", 0.4385, 0.6191, 0.3415]]}}, "measured": ["Measured at an unlisted temperature: a = 6.616 Å, b = 6.387 Å, c = 9.557 Å and β = 103.38° (Yao et al., Journal of Solid State Chemistry, 2012; COD 1562758). The relaxed volume is 0.1% larger. In the measured cell, the relaxed fractional coordinates put every atom within 0.08 Å of its measured place."], "notes_on_the_results": {"notes": ["Relaxed KCu₄AsS₄: space group P2_1, 20 atoms in the primitive cell, 19.66 Å³ per atom, 4.19 g/cm³", "Neighbours: K has 7 S at 3.14 to 3.61 Å, 2 Cu at 3.39 and 3.61 Å and 1 As at 3.47 Å [1 more As at 3.64 Å]. Cu1 has 4 S (3 at 2.27 to 2.31 and 1 at 3.14 Å) and 3 Cu (1 at 2.60, 1 at 2.63 and 1 at 2.74 Å) [CuS₄, with angles of 85 to 130°; 1 more S at 3.70 Å]. Cu2 has 4 S (1 at 2.31, 2 at 2.32 and 1 at 3.03 Å) and 5 Cu at 2.60 to 3.05 Å. Cu3 has 4 S at 2.30 to 2.44 Å [CuS₄ tetrahedron, angles 103 to 115°]. Cu4 has 2 S at 2.18 Å (170° apart), 3 Cu (1 at 2.63 and 2 at 2.69 Å) and 1 As at 3.19 Å [1 more As at 3.62 Å]. As has 3 S (1 at 2.22, 1 at 2.24 and 1 at 2.28 Å), 2 Cu at 3.19 and 3.38 Å and 1 K at 3.47 Å. S1 has 1 As at 2.28 Å, 4 Cu (2 at 2.31, 1 at 2.32 and 1 at 3.14 Å) and 1 K at 3.18 Å. S2 has 1 As at 2.22 Å, 3 Cu (1 at 2.27, 1 at 2.43 and 1 at 3.03 Å) and 2 K at 3.14 and 3.33 Å. S3 has 1 As at 2.24 Å, 2 Cu at 2.30 and 2.33 Å and 3 K (1 at 3.30, 1 at 3.50 and 1 at 3.61 Å). S4 has 5 Cu at 2.18 to 2.44 Å and 1 K at 3.36 Å.", "DFT ends in this structure both from the starting structure and from a learned potential's guess. Those two relaxations were in r²SCAN, from whose result r²SCAN0 went on.", "Formation energy: −0.575 eV per atom, from bcc K (space group Im-3m), fcc Cu (space group Fm-3m), grey As (space group R-3m) and orthorhombic S₈ (space group Fddd).", "Magnetism: no moments.", "r²SCAN had relaxed the crystal to 19.36 Å³ per atom.", "Band gap (r²SCAN0): 3.33 eV, direct, at the zone-boundary point k = (0, 0, 0.5). The valence bands are as high at a point near k = (0.13, 0, −0.11), to within 0.01 eV. On this structure r²SCAN's gap is 1.63 eV, and its least direct gap is 1.67 eV. Here k is in the reciprocal axes of the conventional cell. r²SCAN0 is meant for wide gaps. In our tests, those that it put under 5 eV were 0.8 eV too wide on average."]}, "run_times": {"this_calculation": ["r²SCAN single point, 3 runs (20 atoms): from 18 s (12 k-points) to 46 s (24 k-points, spin-polarised) on 4 vCPUs (Intel Xeon), summing to 1.8 min.", "r²SCAN single point, 2 runs (20 atoms, 96 k-points): 12 to 20 s each on 16 vCPUs (AMD EPYC).", "r²SCAN relaxation, 2 runs (20 atoms): 12 s (18 k-points, 6 steps) and 37 s (24 k-points, 7 steps) on 16 vCPUs (Intel Xeon).", "r²SCAN0 relaxation (20 atoms, 12 k-points, 8 steps): 2.1 min on 16 vCPUs (Intel Xeon).", "r²SCAN single point with band energies, 2 runs (20 atoms, 24 k-points): 14 s (bands at 21 k-points) and 27 s (bands at 84 k-points) on 16 vCPUs.", "r²SCAN single point with band energies (20 atoms, 24 k-points, bands at 10 k-points): 32 s on 4 vCPUs (Intel Xeon).", "r²SCAN0 single point with band energies (20 atoms, 24 k-points, bands at 4 k-points): 57 s on 16 vCPUs (AMD EPYC).", "Together these used 91 vCPU-minutes."]}}